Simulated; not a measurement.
{"formula": "La2O3", "space_group": "Ia-3", "property": "dielectric response", "method": {"name": "r²SCAN perturbation theory, at 0 K", "program": "dft", "known_error": "In our tests against measurements, in r²SCAN, electronic permittivities of main-group and closed-shell compounds were typically 4% too high (65 crystals), and static ones under 20 were 4% off (85, mostly measured at room temperature)."}, "notes": ["The indices and the reflectance, at normal incidence, hold well below the gap and above the vibrations, and the polarisability is by Clausius and Mossotti's relation.", "Tensors have x along a and y in the plane of a and b, and a Born tensor is that of the atom at its site's listed position, with a row for each direction of the field. An element's sites are numbered in the structure's order.", "The listed frequencies are harmonic, at Γ and transverse, with each degenerate set given once. Stability away from Γ wasn't calculated.", "The remaining notes are on the crystal's structure and ground state.", "The gap in r²SCAN is typically 20 to 30% too narrow, by our tests."], "values": {"static_permittivity": 17.3, "electronic_permittivity": 3.99, "ionic_permittivity": 13.3, "refractive_index": 2.0, "principal_refractive_indices": [1.998, 1.998, 1.998], "birefringence": 0.0, "reflectance_below_the_gap": 0.111, "electronic_polarisability_Å3_per_formula_unit": 11.0, "static_permittivity_tensor": [[17.3, 0, 0], [0, 17.3, 0], [0, 0, 17.3]], "electronic_permittivity_tensor": [[3.99, 0, 0], [0, 3.99, 0], [0, 0, 3.99]], "born_charges_e": [{"site": "La1", "mean": 4.05, "tensor": [[4.05, -0.57, -0.53], [-0.53, 4.05, -0.57], [-0.57, -0.53, 4.05]]}, {"site": "La2", "mean": 3.95, "tensor": [[3.79, 0, 0], [0, 3.89, 0.37], [0, 0.42, 4.16]]}, {"site": "O", "mean": -2.65, "tensor": [[-2.54, -0.04, 0.28], [0.01, -2.49, -0.24], [0.28, -0.2, -2.92]]}], "infrared_active_frequencies_cm-1": [81, 110, 121, 126, 141, 175, 219, 225, 243, 255, 273, 279, 320, 345, 362, 491], "permittivity_that_each_adds": [0.07, 0.01, 0.02, 0.11, 0.06, 0.06, 0.11, 5.33, 1.81, 0.69, 0.36, 4.4, 0.16, 0.05, 0.01, 0.05], "other_optical_frequencies_cm-1": [76, 89, 91, 94, 115, 132, 143, 162, 171, 176, 177, 237, 248, 252, 259, 272, 272, 288, 295, 299, 302, 313, 318, 335, 344, 356, 450, 473, 496, 503, 512, 512], "highest_polar_longitudinal_frequency_cm-1": 538}, "measured": ["Measured on La2O3 (P-3m1): electronic permittivity 4 (refractive index squared).", "Measured on La2O3 (P-3m1): highest zone-centre phonon 408 cm⁻¹ (single crystal, Raman spectroscopy).", "Measured on La2O3 (P-3m1): refractive index 1.89 (at 2000 nm).", "Measured on La2O3 (P-3m1): refractive index 2.03 (at 589 nm).", "Measured on La2O3 (phase not stated): refractive index 1.88 (at 525 nm, approximate, for 500-550 nm).", "Measured on La2O3 (Ia-3): static permittivity 17 (film, electrical measurement)."], "structure": {"cell": {"a": 11.38}, "sites": [["La", "8a", 0, 0, 0], ["La", "24d", 0.2789, 0, 0.25], ["O", "48e", 0.102, 0.1392, 0.6285]], "relaxed_in": "r²SCAN", "starting_structure": "a calculated one from the Materials Project"}, "ground_state": {"method": "r²SCAN", "program": "dft", "energy_above_hull_meV_per_atom": 0, "magnetic_order": "none"}, "notes_on_the_results": {"notes": ["Of the 13.3 that the ions add to the mean permittivity, 5.33 comes from the vibration at 225 cm⁻¹ (kinetic energy 86% O and 14% La), 4.40 from that at 279 cm⁻¹ (91% O) and 1.81 from that at 243 cm⁻¹ (89% O and 11% La). The lowest vibration that adds 0.1 or more is at 126 cm⁻¹ (99% La), and adds 0.11. The polar vibrations' mean frequency, weighted by what each adds and taken over inverse squares, is 243 cm⁻¹. That leaves out those under 126 cm⁻¹, which together add only 0.10.", "The lowest optical vibration's kinetic energy is 95% La, and the highest one's 96% O.", "The structure's symmetry forbids piezoelectricity."]}, "run_times": {"this_property": ["r²SCAN DFPT Γ-point phonons, permittivity and Born charges with their ground state (40 atoms, 3×3×3 k-mesh): 8.0 min on 16 vCPUs (AMD EPYC)."]}}